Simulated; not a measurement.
{"material": "amorphous SiO₂/largely crystalline HfO₂ with an oxide layer of Ag, at 10.9×10¹⁴ cations/cm²", "family": "thinner and thicker dipole layers between amorphous silica and largely crystalline hafnia", "design": {"dopant": "Ag", "codopant": null, "share": 50, "cations": 12}, "added_cations_1e14_per_cm2": {"Ag": 10.88}, "method": "Learned potentials made this structure. NEP89 quenched the two films, and PET-MAD relaxed them, and then, with every mass set to 25 u, melted the middle of the stack at 5000 K, held it at 3200 K for 4.5 ps, cooled it to 1400 K in 9 ps and then to 100 K, and relaxed it. r²SCAN at 500 eV (PAW, Γ point, dipole correction) then relaxed it for up to 12 steps, towards 0.12 eV/Å. Atoms tagged 0 stayed where the potentials put them, and those tagged 2 moved as one body. The undoped stacks' and crystalline oxides' values were calculated beforehand in the DFT code, with the same PAW files. A threshold shift is the vacuum step of a blank, which is the same stack with a layer of HfO₂, less this stack's. The blank's layer has as many cations as this one. What HSE06 adds to the blank is taken from a blank with eight. No cell was tested for whether bonds still join the silica to the hafnia.", "check_against_measurements": "At this dose the method failed its check. With La, Al and Y, mean shifts from the blank were 0.37 V off, where predicting no shift gives 0.29, though the three came out in the measured order. From the stack with no layer, which wasn't the check's zero, they were 0.20 V off. The measured values were interpolated or scaled from other doses, and the other elements and quantities are unchecked at this one. No measured shift was compared for Ag.", "limits": "There is no silicon channel, gate metal or fixed charge, and the layer was put at the interface by hand. The potentials have no explicit long-range electrostatics. PET-MAD's energies favour large dipoles more than r²SCAN's do, so it probably exaggerates differences between layers. The slab's free faces can set its gap. The melt's height is fixed by an assumed volume for each oxide, which the added thickness mostly repeats.", "note": "This is one small glass. Its step scatters from glass to glass by 0.6 to 1.2 V, depending on the layer, so only the mean of many is a prediction. A state's shares are as the DFT code divides it among the atoms, and another division would give other shares.", "zero_of_the_shifts": "The blank only adds HfO₂ to HfO₂, which should shift nothing, yet its vacuum step lies 0.41 ± 0.05 V from that of the stack with no layer, for an unknown cause. So the zero of these shifts is unsure by about that much, and those from the blank were mostly more negative than the measured ones.", "threshold_shift_of_all_cells_V": {"mean": -1.134, "standard_error": 0.082, "cells": 111, "mean_from_the_stack_with_no_layer": -0.73}, "r2SCAN": {"vacuum_step_hafnia_less_silica_eV": -0.855, "slab_gap_eV": 1.535, "highest_filled_state_shares": {"O": 0.4, "Si": 0.01, "Hf": 0.02, "Ag": 0.57}, "lowest_empty_state_shares": {"O": 0.39, "Si": 0.01, "Hf": 0.07, "Ag": 0.54}, "threshold_shift_V": -1.018, "largest_force_left_eV_per_angstrom": 0.102, "dopants": {"Ag": {"effective_coordination_number": 2.85, "oxygen_bond_angstrom": 2.262, "share_of_its_oxygens_on_Si": 0.22, "share_of_its_oxygens_on_Hf": 0.78}}, "Si_O_Si_bridges": 46, "oxygens_on_one_Si": 4, "O_O_bonds": 0}, "structure_from_the_learned_potentials": {"cell_angstrom": [10.5, 10.5, 29.0], "elements": "O O O O Si O O Si O Si O Si O O O O O Si Si O O Si Si Si O Si O O O Si O O O Si Si O O O Si O Si O O Si O Si O O Si O O O O O Si O O O O O O Si O Si Si O O O Si O O Si O O Hf O O O O O Hf O Hf Hf O O O Hf Hf O Hf Hf O O Hf Hf O O O O O O O O O Hf O O Hf Hf O O O O O O O Hf O O O Hf Hf Hf O Hf Hf O O O Hf O O O Hf O O O Hf O Hf O Hf O Ag Ag O Ag O Ag Ag Ag O O Ag Ag Ag Ag O Ag O Ag", "tags": "111010101100111010101010011111110101000001110000000000011001110011110001112212122212112122222111111122121221212212112121112111222212211221112122111111111111111111", "positions_angstrom": [[1.611, 5.052, 11.535], [8.852, 9.014, 13.135], [7.994, 4.713, 11.022], [5.884, 2.443, 5.393], [2.95, 1.438, 11.386], [0.564, 1.267, 5.308], [6.445, 2.588, 11.588], [8.22, 1.629, 8.194], [9.074, 5.872, 8.836], [4.636, 5.111, 9.993], [4.979, 0.571, 7.159], [3.121, 4.092, 7.576], [6.967, 0.073, 12.047], [0.62, 9.471, 9.567], [1.453, 7.504, 12.464], [8.508, 2.124, 5.154], [9.541, 0.206, 11.285], [9.2, 8.319, 5.771], [1.609, 8.367, 8.915], [8.0, 7.351, 5.165], [5.654, 0.813, 9.791], [5.835, 0.018, 8.412], [8.53, 0.005, 12.567], [1.862, 1.843, 8.671], [3.276, 1.653, 5.525], [4.476, 7.874, 8.894], [8.129, 2.343, 9.674], [3.399, 4.852, 8.975], [9.874, 6.4, 11.409], [1.008, 6.544, 11.265], [5.944, 4.225, 9.592], [1.322, 6.985, 9.728], [7.012, 6.582, 7.442], [8.683, 6.048, 10.394], [3.934, 6.487, 6.063], [3.161, 8.738, 9.291], [9.583, 1.3, 7.39], [5.411, 6.386, 5.369], [4.66, 1.943, 6.343], [0.157, 7.94, 5.121], [6.974, 6.236, 5.84], [1.738, 0.357, 11.557], [3.063, 1.826, 9.783], [7.149, 3.467, 10.397], [1.915, 0.639, 7.579], [9.534, 1.0, 5.787], [1.792, 3.168, 7.708], [2.84, 7.321, 5.204], [8.152, 7.243, 8.402], [7.395, 0.229, 8.005], [2.162, 9.77, 5.318], [4.149, 7.168, 7.505], [7.429, 4.682, 5.522], [3.195, 5.057, 6.288], [1.643, 8.293, 5.701], [4.377, 0.911, 11.966], [4.902, 6.723, 9.95], [9.048, 9.944, 5.52], [7.467, 2.858, 7.435], [7.797, 7.464, 9.995], [4.206, 4.712, 11.5], [5.886, 1.064, 11.372], [4.41, 3.12, 7.432], [1.981, 0.748, 5.934], [2.848, 4.352, 12.326], [0.545, 1.599, 9.605], [5.668, 8.938, 8.663], [2.556, 2.743, 12.256], [7.337, 3.072, 5.827], [9.196, 7.953, 7.374], [1.437, 8.235, 7.298], [0.451, 0.256, 10.533], [5.75, 6.165, 18.086], [2.439, 9.02, 17.879], [2.108, 0.517, 23.451], [0.356, 6.916, 23.875], [5.655, 3.456, 18.16], [2.112, 9.764, 21.866], [3.644, 0.598, 19.601], [5.609, 9.771, 21.863], [9.107, 0.518, 23.449], [5.609, 7.244, 22.064], [9.098, 9.984, 19.687], [5.608, 0.521, 23.447], [9.245, 6.032, 18.35], [3.78, 5.948, 19.626], [5.608, 1.994, 22.057], [7.265, 2.05, 18.619], [7.359, 8.358, 22.347], [7.359, 4.475, 23.82], [5.608, 5.77, 23.452], [0.36, 3.103, 22.349], [3.86, 4.474, 23.823], [7.068, 4.243, 15.555], [7.424, 7.371, 18.485], [0.219, 2.188, 18.336], [5.697, 8.662, 18.206], [2.269, 9.439, 14.764], [3.407, 6.523, 16.589], [0.365, 8.642, 20.202], [0.358, 4.473, 23.82], [9.109, 7.239, 22.054], [0.577, 0.613, 19.507], [7.362, 6.918, 23.874], [7.384, 8.627, 20.194], [7.359, 3.108, 22.346], [2.108, 7.236, 22.06], [3.599, 1.382, 16.458], [3.857, 8.356, 22.35], [8.586, 5.032, 16.476], [7.359, 9.725, 23.822], [0.357, 9.723, 23.817], [7.369, 3.341, 20.19], [2.108, 1.986, 22.059], [8.898, 8.811, 18.113], [3.861, 8.596, 20.157], [3.856, 6.916, 23.879], [5.471, 4.813, 19.716], [9.11, 1.989, 22.059], [7.769, 6.867, 16.43], [4.091, 3.272, 20.191], [4.087, 7.357, 18.275], [3.858, 3.107, 22.348], [2.274, 10.432, 16.369], [2.072, 2.897, 18.111], [2.105, 9.76, 19.81], [2.108, 5.767, 23.452], [5.608, 4.522, 21.865], [3.858, 1.666, 23.875], [3.86, 9.725, 23.824], [3.986, 2.218, 18.42], [7.357, 1.668, 23.872], [9.106, 9.767, 21.864], [2.973, 4.742, 13.887], [5.593, 10.004, 19.715], [9.109, 4.516, 21.862], [0.358, 1.664, 23.878], [7.294, 5.903, 19.998], [8.918, 4.661, 19.795], [0.067, 3.408, 20.053], [9.108, 5.769, 23.446], [10.267, 4.75, 15.475], [0.359, 8.353, 22.346], [2.111, 4.515, 21.867], [1.623, 5.453, 16.324], [0.126, 6.334, 13.981], [8.856, 1.106, 13.7], [10.494, 2.511, 14.829], [5.687, 0.912, 18.202], [3.238, 3.049, 15.162], [0.625, 7.235, 18.315], [7.719, 2.656, 14.448], [7.343, 0.631, 20.077], [8.85, 3.519, 17.962], [5.085, 5.132, 15.873], [0.382, 9.197, 13.88], [8.242, 7.956, 14.78], [9.458, 9.966, 16.214], [8.944, 1.002, 18.185], [1.878, 4.873, 19.549], [0.647, 1.063, 16.551], [2.84, 7.195, 14.355]]}, "structure_after_r2SCAN": {"cell_angstrom": [10.5, 10.5, 29.0], "elements": "O O O O Si O O Si O Si O Si O O O O O Si Si O O Si Si Si O Si O O O Si O O O Si Si O O O Si O Si O O Si O Si O O Si O O O O O Si O O O O O O Si O Si Si O O O Si O O Si O O Hf O O O O O Hf O Hf Hf O O O Hf Hf O Hf Hf O O Hf Hf O O O O O O O O O Hf O O Hf Hf O O O O O O O Hf O O O Hf Hf Hf O Hf Hf O O O Hf O O O Hf O O O Hf O Hf O Hf O Ag Ag O Ag O Ag Ag Ag O O Ag Ag Ag Ag O Ag O Ag", "tags": "111010101100111010101010011111110101000001110000000000011001110011110001112212122212112122222111111122121221212212112121112111222212211221112122111111111111111111", "positions_angstrom": [[1.568, 5.019, 11.409], [8.843, 8.933, 12.886], [7.973, 4.725, 11.022], [5.884, 2.443, 5.393], [2.918, 1.431, 11.377], [0.564, 1.267, 5.308], [6.424, 2.592, 11.577], [8.22, 1.629, 8.194], [9.06, 5.866, 8.836], [4.621, 5.114, 9.994], [4.979, 0.571, 7.159], [3.121, 4.092, 7.576], [6.925, 0.063, 11.996], [0.586, 9.477, 9.548], [1.523, 7.502, 12.345], [8.508, 2.124, 5.154], [9.498, 0.291, 11.228], [9.2, 8.319, 5.771], [1.588, 8.372, 8.908], [8.0, 7.351, 5.165], [5.63, 0.844, 9.767], [5.835, 0.018, 8.412], [8.491, -0.043, 12.482], [1.862, 1.843, 8.671], [3.276, 1.653, 5.525], [4.457, 7.874, 8.9], [8.12, 2.356, 9.67], [3.394, 4.857, 8.967], [9.87, 6.402, 11.401], [0.999, 6.529, 11.197], [5.93, 4.232, 9.589], [1.266, 6.972, 9.654], [7.012, 6.582, 7.442], [8.674, 6.055, 10.394], [3.934, 6.487, 6.063], [3.137, 8.728, 9.304], [9.583, 1.3, 7.39], [5.411, 6.386, 5.369], [4.66, 1.943, 6.343], [0.157, 7.94, 5.121], [6.974, 6.236, 5.84], [1.704, 0.352, 11.527], [3.057, 1.819, 9.778], [7.134, 3.474, 10.394], [1.915, 0.639, 7.579], [9.534, 1.0, 5.787], [1.792, 3.168, 7.708], [2.84, 7.321, 5.204], [8.152, 7.243, 8.402], [7.395, 0.229, 8.005], [2.162, 9.77, 5.318], [4.149, 7.168, 7.505], [7.429, 4.682, 5.522], [3.195, 5.057, 6.288], [1.643, 8.293, 5.701], [4.348, 0.916, 11.953], [4.887, 6.726, 9.957], [9.048, 9.944, 5.52], [7.467, 2.858, 7.435], [7.797, 7.474, 9.991], [4.169, 4.697, 11.488], [5.851, 1.077, 11.35], [4.41, 3.12, 7.432], [1.981, 0.748, 5.934], [2.775, 4.356, 12.263], [0.534, 1.619, 9.584], [5.649, 8.944, 8.674], [2.496, 2.74, 12.224], [7.337, 3.072, 5.827], [9.196, 7.953, 7.374], [1.437, 8.235, 7.298], [0.422, 0.273, 10.5], [5.604, 6.326, 17.85], [2.258, 9.13, 17.626], [1.954, 0.703, 23.188], [0.201, 7.102, 23.612], [5.495, 3.624, 17.891], [1.957, 9.95, 21.604], [3.476, 0.754, 19.336], [5.454, 9.957, 21.6], [8.953, 0.705, 23.186], [5.454, 7.43, 21.801], [8.961, 10.143, 19.416], [5.454, 0.707, 23.184], [9.137, 6.205, 18.108], [3.641, 6.106, 19.39], [5.454, 2.18, 21.794], [7.125, 2.208, 18.371], [7.205, 8.544, 22.084], [7.204, 4.662, 23.557], [5.453, 5.957, 23.189], [0.205, 3.29, 22.086], [3.705, 4.661, 23.56], [7.051, 4.279, 15.298], [7.278, 7.526, 18.225], [0.088, 2.364, 18.076], [5.546, 8.823, 17.953], [2.243, 9.697, 14.464], [3.328, 6.669, 16.345], [0.193, 8.826, 19.941], [0.204, 4.66, 23.557], [8.954, 7.425, 21.791], [0.458, 0.789, 19.233], [7.207, 7.104, 23.611], [7.245, 8.801, 19.922], [7.205, 3.294, 22.083], [1.954, 7.423, 21.798], [3.469, 1.454, 16.279], [3.703, 8.542, 22.088], [8.505, 5.146, 16.239], [7.204, 9.912, 23.559], [0.202, 9.909, 23.554], [7.215, 3.518, 19.93], [1.954, 2.173, 21.796], [8.743, 8.984, 17.82], [3.71, 8.766, 19.9], [3.702, 7.103, 23.616], [5.33, 4.976, 19.461], [8.955, 2.176, 21.796], [7.597, 6.947, 16.191], [3.941, 3.443, 19.935], [3.94, 7.517, 18.04], [3.703, 3.293, 22.086], [2.118, 10.56, 16.129], [1.934, 3.098, 17.817], [1.946, 9.915, 19.56], [1.953, 5.953, 23.189], [5.453, 4.708, 21.602], [3.703, 1.853, 23.612], [3.705, 9.911, 23.561], [3.833, 2.387, 18.189], [7.203, 1.854, 23.609], [8.951, 9.953, 21.601], [2.82, 4.792, 13.806], [5.443, 10.169, 19.453], [8.955, 4.702, 21.6], [0.204, 1.851, 23.615], [7.163, 6.071, 19.735], [8.781, 4.835, 19.543], [-0.063, 3.581, 19.798], [8.954, 5.956, 23.183], [10.2, 4.78, 15.302], [0.205, 8.539, 22.083], [1.956, 4.702, 21.605], [1.564, 5.514, 16.2], [0.127, 6.464, 13.948], [8.808, 0.946, 13.726], [10.601, 2.615, 14.483], [5.539, 1.083, 17.968], [3.086, 3.116, 15.047], [0.422, 7.535, 17.851], [7.748, 2.596, 14.388], [7.199, 0.799, 19.818], [8.712, 3.681, 17.731], [5.04, 5.173, 15.684], [0.361, 9.243, 13.69], [8.192, 7.954, 14.552], [9.23, 10.185, 15.885], [8.815, 1.175, 17.947], [1.684, 5.13, 19.295], [0.515, 1.22, 16.312], [2.829, 7.367, 14.242]]}, "run_times": ["melt and quench of 2 cells with the learned potential PET-MAD, 64 runs (162 atoms): 2,714 to 6,648 s each on 4 vCPUs (AMD EPYC, Intel Xeon).", "r²SCAN relaxation, 126 runs (162 atoms): 126 to 1,139 s each on 16 vCPUs (AMD EPYC, Intel Xeon).", "HSE06 single point, 3 runs (162 atoms): 479 to 527 s each on 16 vCPUs (AMD EPYC)."]}